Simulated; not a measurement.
{"material": "GaN with Mg on 25% of the cation sites and Si on 25% of the cation sites, stress-free", "wanted": "its permittivity, stiffness and piezoelectric constants", "series": ["GaN with 12 Mg on cation sites and 12 X on cation sites, in a cell of 48 formula units, stress-free: the element X changes", "GaN with n Mg on cation sites and n Si on cation sites, in a cell of 48 formula units, stress-free: the number n changes", "GaN with 12 X on cation sites and 12 Si on cation sites, in a cell of 48 formula units, stress-free: the element X changes"], "method": "Plane-wave PAW DFT in our DFT code, at 0 K, in a neutral periodic cell of 48 formula units, Ga24Mg12Si12N48, with a smooth cutoff centred at 570 eV (510 in HSE06). Structures were searched with the learned potential PET-MAD, and relaxed on the forces of r²SCAN+rVV10. The cations are in one fixed quasi-random arrangement. The cell's a and c are relaxed, and it keeps its hexagonal shape. Values in r²SCAN, PBEsol, LDA and HSE06 are each relaxed again in that functional, on its own lattice. Gaps are between the last filled and the first empty level on four k-points that include Γ, after a search for lower electronic states. Optical permittivities and Born charges are by perturbation theory, on k-points that our DFT code refines. The ions' harmonic response, the stiffness and the Berry phases are by finite differences on a shifted 2×2×2 k-mesh, and in HSE06 on those four points.", "definitions": "Permittivities are relative and at fixed strain, stiffnesses are at fixed field, and piezoelectric constants are the proper ones. All are those of one domain, with no part from moving walls, hopping defects or a change of phase. Axis 3 is c, from a cation to the anion that it bonds along c, and the tensors are averaged about it. d33f = e33/C33 and e31f = e31 − e33·C13/C33 are a clamped film's, kt² = e33²/(e33² + ε₀·ε33·C33), and the sound speed is the longitudinal one at open circuit. The effective polar frequency is that at which one vibration with all the Born charges' strength would give the ions' part of the permittivity. The shifts are means along axis 3, for a field or a strain along it, and linearity is tested only there. Coordinations are Hoppe's effective ones.", "known_errors": ["Mean errors of r²SCAN+rVV10 against measurements at room temperature, with marks that were set beforehand: undoped wurtzites' stiffness, 5% on 15 values (mark 10%); undoped wurtzites' piezoelectric constants, 17% on 6 values (mark 20%); undoped wurtzites' static permittivity, 8% on 5 values (mark 15%); d33 in wurtzite alloys other than AlScN, 57% on 4 values (mark 30%), which misses; their gain in d33, 37% on 6 changes with doping (mark 50%); wurtzites' optical permittivity, 12% on 11 values (mark 10%) and 37% on 5 changes with doping (mark 50%), which misses.", "For GaN alone, the sizes were off by these amounts: static permittivity +0 to +1% (2 values); stiffness −2 to +5% (5 values); optical permittivity +1% (1 value).", "Most alloys' measured values are films' or resonators', and laboratories differ by up to about half, so that error may not all be the method's. Strained films, GaN's piezoelectric constants and hosts other than AlN, GaN and ZnO weren't checked against measurements.", "Against denser k-meshes, in three alloys, the semilocal permittivities, stiffnesses and e33 moved by 0.2% at most, and the shears' e by under 2%.", "In 8 polar cells VASP, along our DFT code's patterns of shifts, differed on average by 12.6% in the ions' part of ε33, 1.2% in e33 and 0.3% in C33.", "In 12 nitride alloys, the standard deviation between two or three quasi-random arrangements was 0 to 8% in e33, 1 to 12% in d33f and 0 to 5% in ε33."], "phases": {"wurtzite": {"static_permittivity_33": {"r²SCAN+rVV10": 10.21, "r²SCAN": 10.29, "PBEsol": 10.88, "LDA": 10.48, "HSE06": 10.04}, "static_permittivity_11": {"r²SCAN+rVV10": 9.35, "r²SCAN": 9.44, "PBEsol": 9.95, "LDA": 9.6, "HSE06": 9.2}, "optical_permittivity_33": {"r²SCAN+rVV10": 4.99, "r²SCAN": 4.97, "PBEsol": 5.44, "LDA": 5.29, "HSE06": 4.76}, "optical_permittivity_11": {"r²SCAN+rVV10": 4.84, "r²SCAN": 4.82, "PBEsol": 5.26, "LDA": 5.13, "HSE06": 4.63}, "e33_C_per_m2": {"r²SCAN+rVV10": 1.09, "r²SCAN": 1.03, "PBEsol": 1.09, "LDA": 1.15, "HSE06": 1.07}, "e31_C_per_m2": {"r²SCAN+rVV10": -0.45, "r²SCAN": -0.42, "PBEsol": -0.45, "LDA": -0.49, "HSE06": -0.43}, "e15_C_per_m2": {"r²SCAN+rVV10": -0.28, "r²SCAN": -0.25, "PBEsol": -0.28, "LDA": -0.31, "HSE06": -0.27}, "d33_pm_per_V": {"r²SCAN+rVV10": 4.2, "r²SCAN": 4.0, "PBEsol": 4.5, "LDA": 4.6, "HSE06": 4.1}, "d31_pm_per_V": {"r²SCAN+rVV10": -1.9, "r²SCAN": -1.8, "PBEsol": -2.1, "LDA": -2.1, "HSE06": -1.8}, "d15_pm_per_V": {"r²SCAN+rVV10": -2.9, "r²SCAN": -2.6, "PBEsol": -3.2, "LDA": -3.4, "HSE06": -2.7}, "d33f_pm_per_V": {"r²SCAN+rVV10": 3.14, "r²SCAN": 2.99, "PBEsol": 3.34, "LDA": 3.32, "HSE06": 3.08}, "e31f_C_per_m2": {"r²SCAN+rVV10": -0.76, "r²SCAN": -0.71, "PBEsol": -0.78, "LDA": -0.83, "HSE06": -0.73}, "thickness_coupling_kt2_percent": {"r²SCAN+rVV10": 3.6, "r²SCAN": 3.3, "PBEsol": 3.6, "LDA": 4.0, "HSE06": 3.6}, "C33_GPa": {"r²SCAN+rVV10": 348, "r²SCAN": 345, "PBEsol": 326, "LDA": 347, "HSE06": 347}, "C11_GPa": {"r²SCAN+rVV10": 335, "r²SCAN": 332, "PBEsol": 313, "LDA": 332, "HSE06": 336}, "C12_GPa": {"r²SCAN+rVV10": 128, "r²SCAN": 124, "PBEsol": 121, "LDA": 131, "HSE06": 126}, "C13_GPa": {"r²SCAN+rVV10": 100, "r²SCAN": 97, "PBEsol": 96, "LDA": 103, "HSE06": 100}, "C44_GPa": {"r²SCAN+rVV10": 96, "r²SCAN": 97, "PBEsol": 89, "LDA": 93, "HSE06": 99}, "sound_speed_along_c_km_per_s": {"r²SCAN+rVV10": 8.78, "r²SCAN": 8.75, "PBEsol": 8.54, "LDA": 8.71, "HSE06": 8.79}, "gap_eV": {"r²SCAN+rVV10": 2.34, "r²SCAN": 2.33, "PBEsol": 1.82, "LDA": 2.04, "HSE06": 3.23}, "lattice_constants_A": {"r²SCAN+rVV10": [3.16, 5.088], "r²SCAN": [3.166, 5.098], "PBEsol": [3.167, 5.102], "LDA": [3.139, 5.058], "HSE06": [3.165, 5.089]}, "what_explains_them_in_r²SCAN+rVV10": {"c_over_a": 1.61, "mean_u": 0.3792, "least_and_most_buckling_of_a_column_A": [0.49, 0.8], "volume_per_cation_site_A3": 22.0, "density_g_per_cm3": 4.677, "by_element": {"Ga": {"coordination": 3.9, "bond_A": 1.938, "bader_charge_e": 1.66, "born_charge_11_33_e": [2.63, 2.76], "shift_against_N_pm_per_MV_per_cm": 0.26, "shift_against_N_pm_per_percent_of_strain": 0.88}, "Mg": {"coordination": 3.9, "bond_A": 2.037, "bader_charge_e": 1.7, "born_charge_11_33_e": [1.88, 2.0], "shift_against_N_pm_per_MV_per_cm": 0.25, "shift_against_N_pm_per_percent_of_strain": 1.44}, "Si": {"coordination": 3.7, "bond_A": 1.761, "bader_charge_e": 3.14, "born_charge_11_33_e": [3.13, 3.2], "shift_against_N_pm_per_MV_per_cm": 0.18, "shift_against_N_pm_per_percent_of_strain": 0.44}, "N": {"coordination": 3.5, "bond_A": 1.885, "bader_charge_e": -2.04, "born_charge_11_33_e": [-2.57, -2.68]}}, "largest_shear_stress_that_the_held_shape_leaves_GPa": 0.4, "effective_polar_frequency_11_33_per_cm": [570, 552], "ions'_part_of_the_permittivity_33": {"linear": 5.22, "between fields of ±1 MV/cm": 5.23}, "with_the_ions_clamped": {"e33_C_per_m2": -0.64, "C33_GPa": 458}, "ions'_part_of_e33_C_per_m2": {"linear": 1.73, "between strains of ±0.5%": 1.73}}, "second_code": {"method": "VASP 6.6.1, in r²SCAN+rVV10 at 600 eV on a shifted 2×2×2 k-mesh, from its own forces, stresses and Berry phases at our DFT code's structure, with the ions free only along our DFT code's patterns of shifts", "ions'_part_of_the_permittivity_33": {"our DFT code": 5.22, "VASP": 5.14}, "e33_C_per_m2": {"our DFT code": 1.09, "VASP": 1.14}, "C33_GPa": {"our DFT code": 348, "VASP": 347}}}}, "changes": {"from": "GaN, stress-free", "the wurtzite phase's static permittivity along c": {"r²SCAN+rVV10": -0.33, "r²SCAN": -0.34, "PBEsol": -0.31, "LDA": -0.22, "HSE06": -0.24, "methods_agree_on_the_sign": "yes"}, "the wurtzite phase's e33, in C/m²": {"r²SCAN+rVV10": 0.3, "r²SCAN": 0.3, "PBEsol": 0.34, "LDA": 0.34, "HSE06": 0.3, "methods_agree_on_the_sign": "yes"}, "the wurtzite phase's d33 with its plane clamped, in pm/V": {"r²SCAN+rVV10": 1.18, "r²SCAN": 1.17, "PBEsol": 1.38, "LDA": 1.34, "HSE06": 1.16, "methods_agree_on_the_sign": "yes"}, "the wurtzite phase's thickness coupling kt², in %": {"r²SCAN+rVV10": 2.0, "r²SCAN": 1.9, "PBEsol": 2.1, "LDA": 2.3, "HSE06": 2.0, "methods_agree_on_the_sign": "yes"}, "the wurtzite phase's C33, in GPa": {"r²SCAN+rVV10": -56, "r²SCAN": -54, "PBEsol": -56, "LDA": -62, "HSE06": -54, "methods_agree_on_the_sign": "yes"}}, "r²SCAN+rVV10_structure_of_the_wurtzite_phase": {"cell_A": [[9.479, 0.0, 0.0], [0.0, 10.946, 0.0], [0.0, 0.0, 10.177]], "fractional_positions": {"Ga": "0.9976 0.9912 0.9997; 0.1743 0.2497 0.0030; 0.0020 0.9990 0.5015; 0.1703 0.2502 0.5026; 0.0002 0.1660 0.7504; 0.1644 0.4168 0.7483; 0.9943 0.6660 0.2458; 0.0053 0.5022 0.5020; 0.0031 0.6673 0.7516; 0.3304 0.1619 0.2471; 0.4975 0.4175 0.2523; 0.4956 0.2490 0.5027; 0.5010 0.9265 0.2500; 0.5004 0.9128 0.7523; 0.8350 0.2520 0.0004; 0.6658 0.0000 0.5019; 0.8375 0.2482 0.4992; 0.6659 0.1686 0.7520; 0.8335 0.4179 0.7494; 0.6644 0.4990 0.0016; 0.8289 0.9217 0.2522; 0.6640 0.5008 0.5023; 0.8341 0.7560 0.5025; 0.6646 0.6700 0.7489", "Mg": "0.0021 0.1640 0.2448; 0.1683 0.4178 0.2483; 0.1666 0.9132 0.2435; 0.1640 0.9104 0.7509; 0.3351 0.9962 0.9891; 0.3313 0.9966 0.5060; 0.3401 0.1668 0.7513; 0.5029 0.4147 0.7515; 0.3327 0.4986 0.0015; 0.3342 0.6703 0.7446; 0.6669 0.0017 0.9972; 0.8288 0.7514 0.9948", "Si": "0.0013 0.4982 0.0006; 0.1742 0.7439 0.0039; 0.1580 0.7538 0.5020; 0.5047 0.2534 0.0017; 0.4946 0.7462 0.9964; 0.3361 0.6602 0.2473; 0.3303 0.4968 0.5070; 0.5024 0.7533 0.4959; 0.6663 0.1727 0.2500; 0.8289 0.4203 0.2489; 0.6643 0.6670 0.2509; 0.8356 0.9221 0.7521", "N": "0.9882 0.9906 0.1839; 0.1749 0.2501 0.1865; 0.0026 0.1667 0.4443; 0.1786 0.4291 0.4473; 0.9817 0.9976 0.6915; 0.1606 0.2530 0.6913; 0.0016 0.1652 0.9429; 0.1469 0.4213 0.9437; 0.9762 0.4959 0.1779; 0.1800 0.7258 0.1819; 0.0074 0.6712 0.4374; 0.1585 0.8977 0.4447; 0.9956 0.5030 0.6887; 0.1577 0.7400 0.6671; 0.0210 0.6540 0.9515; 0.1568 0.8895 0.9532; 0.3411 0.9985 0.1899; 0.5169 0.2503 0.1855; 0.3346 0.1720 0.4354; 0.4874 0.4279 0.4440; 0.3400 0.9924 0.7035; 0.5131 0.2478 0.6817; 0.3542 0.1828 0.9516; 0.5083 0.4048 0.9562; 0.3442 0.5140 0.2004; 0.5020 0.7347 0.1863; 0.3353 0.6707 0.4335; 0.5090 0.8996 0.4378; 0.3295 0.4985 0.6742; 0.5102 0.7489 0.6630; 0.3342 0.6801 0.9505; 0.5084 0.8906 0.9435; 0.6678 0.0206 0.1998; 0.8116 0.2679 0.1967; 0.6665 0.1707 0.4242; 0.8349 0.4228 0.4229; 0.6794 0.9943 0.6941; 0.8329 0.2527 0.6893; 0.6594 0.1819 0.9443; 0.8443 0.4290 0.9444; 0.6768 0.5096 0.2036; 0.8125 0.7444 0.1999; 0.6521 0.6712 0.4271; 0.8309 0.9179 0.4407; 0.6774 0.5085 0.6861; 0.8341 0.7632 0.6966; 0.6412 0.6631 0.9409; 0.8360 0.9189 0.9184"}}, "run_times": ["one phase's search with PET-MAD, and its r²SCAN+rVV10 relaxations in our DFT code, 2 runs (96 atoms): 85 to 130 s each on 8 vCPUs (AMD EPYC).", "r²SCAN+rVV10 relaxations and responses to fields and strains, for 1 phase, in our DFT code (96 atoms): 108 s on one H200.", "the phases relaxed again in r²SCAN, in our DFT code, with steps from PET-MAD (96 atoms): 50 s on 8 vCPUs (AMD EPYC).", "r²SCAN relaxations and responses to fields and strains, for 1 phase, in our DFT code (96 atoms): 66 s on one H200.", "the phases relaxed again in PBEsol, in our DFT code, with steps from PET-MAD (96 atoms): 39 s on 8 vCPUs (AMD EPYC).", "PBEsol relaxations and responses to fields and strains, for 1 phase, in our DFT code (96 atoms): 57 s on one H200.", "the phases relaxed again in LDA, in our DFT code, with steps from PET-MAD (96 atoms): 31 s on 8 vCPUs (AMD EPYC).", "LDA relaxations and responses to fields and strains, for 1 phase, in our DFT code (96 atoms): 52 s on one H200.", "HSE06 relaxations and responses to fields and strains, for 1 phase, in our DFT code (96 atoms): 195 s on one H200."]}